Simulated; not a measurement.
{"formula": "Cu2ZnO4", "space_group": "P-1", "property": "Bader charges", "method": {"name": "r²SCAN, with Bader's analysis of the density", "program": "our DFT code", "known_error": "In our tests on over 100 crystals, our DFT code's and VASP's mean charges of an element differed by 0.01 e in the median, and by about 0.3 e at most, in perchlorates, where our DFT code's match a calculation with all the electrons."}, "notes": ["Sites are numbered by element in the order of the structure's list, and are given only where an element's atoms differ by 0.05 e or more.", "A Bader charge is not an oxidation state: in a salt it's usually smaller, and in an alloy it also counts how the atoms share the space.", "Our own script averages the atoms' charges, and gives any maximum of the density on a bond between two like atoms of a non-metal or metalloid to those atoms.", "The remaining notes are on the crystal's structure and ground state.", "The gap of an oxide of Zn, Cd, In or tetravalent Sn in r²SCAN is often half the real one."], "caution": "The crystal's structure or ground state is in some doubt; see the notes after the results.", "structure": {"cell": {"a": 3.2, "b": 9.087, "c": 10.003, "alpha": 88, "beta": 81.36, "gamma": 82.41}, "sites": [["Cu", "2i", -0.0051, 0.0729, 0.1163], ["Cu", "2i", 0.1669, 0.5657, 0.882], ["Cu", "2i", 0.1671, 0.4264, 0.6083], ["Cu", "2i", 0.2435, 0.0637, 0.6118], ["Zn", "2i", 0.3819, 0.7352, 0.1692], ["Zn", "2i", 0.226, 0.2322, 0.3409], ["O", "2i", 0.215, 0.7481, 0.7985], ["O", "2i", 0.1045, 0.6148, 0.5333], ["O", "2i", 0.1108, 0.3786, 0.9507], ["O", "2i", 0.2067, 0.8923, 0.0435], ["O", "2i", 0.1852, 1.011, 0.2718], ["O", "2i", 0.1659, 0.243, 0.6974], ["O", "2i", 0.3806, 0.8802, 0.5331], ["O", "2i", 0.4831, 0.4788, 0.7344]], "relaxed_in": "r²SCAN", "starting_structure": "a calculated one from the Alexandria database"}, "values": {"mean_charges_e": {"Cu": 1.31, "Zn": 1.4, "O": -1.01}, "charges_of_unlike_sites_e": {"Cu1": 1.3, "Cu2": 1.26, "Cu3": 1.35, "Cu4": 1.33, "O1": -1.07, "O2": -0.97, "O3": -1.01, "O4": -0.99, "O5": -1.0, "O6": -1.04, "O7": -0.98, "O8": -0.98}, "mean_basin_volumes_Å3": {"Cu": 8.9, "Zn": 9.0, "O": 11.1}}, "ground_state": {"method": "r²SCAN", "program": "our DFT code", "energy_above_hull_meV_per_atom": 43, "magnetic_order": "none"}, "notes_on_the_results": {"notes": ["The remaining notes are on the crystal's structure and ground state.", "The crystal's relaxation moved far from the starting structure.", "The crystal lies 43 meV per atom above another structure of this formula, one from the Materials Project in space group Fd-3m."]}, "run_times": {"this_property": ["Our DFT code, r²SCAN single point with Bader charges (28 atoms, 144 k-points): 37 s on 16 vCPUs (AMD EPYC)."]}}